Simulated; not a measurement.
{"series": "dissociative adsorption, as the site changes (reaction: SiH₂Cl₂(g) → SiHCl₂* + H*; crystal: Si; face: (001)-2×1; cover of the other sites: none; site's atoms: Ge and Ge)", "what_changes": "the site", "about": "These values are gathered from the members' own records, and the series may have further members that aren't given here. A pair of members is compared in the methods that have both. The methods disagree on it if two put it in opposite orders, each by more than any stated margin, and it's otherwise too close to tell if one is within that margin. Signs are counted likewise. A percentage is null where the mean size is within the margin. Agreement between methods doesn't show that they're right.", "quantities": [{"quantity": "the barrier from the lowest earlier minimum on the surface to the saddle, in eV", "methods_and_checks": ["Plane-wave PAW DFT on slabs in the DFT code, with no zero-point terms. A learned potential proposed the structures, r²SCAN+rVV10 converged them, and any other method is a single point on those. This sort of step missed our check against measurements. Against 3 measured activation energies of hydrides' and HCl's sticking on Si(001) and Ge(001), with zero-point terms added and the lowest of our mechanisms for each, r²SCAN+rVV10 was off by 0.33 eV on average (98% of their mean size), and too low in each. On the same structures the error was 0.26 eV (77%) in HSE06-D3(BJ), 0.21 eV (62%) in rev-vdW-DF2, 0.19 eV (57%) in RPBE. An apparent activation energy of sticking is only a rough measure of the saddle's energy from the gas. RPBE has no dispersion term, so can put a state that dispersion binds, as it does a large adsorbed molecule, far too high. The methods' agreement is therefore also counted without it."], "members": [{"member": "at neighbouring atoms of two dimers in one row (bare Ge and bare Ge)", "note": "Its own record lists a doubt.", "r²SCAN+rVV10": 0.43, "HSE06-D3(BJ)": 0.52, "rev-vdW-DF2": 0.49, "RPBE": 0.51}, {"member": "at the two atoms of one dimer (bare Ge and bare Ge)", "note": "Its own record lists a doubt.", "r²SCAN+rVV10": 0.52, "HSE06-D3(BJ)": 0.58, "rev-vdW-DF2": 0.63, "RPBE": 0.66}], "agreement": {"margin": 0.03, "all methods but RPBE": {"on_each_member's_sign": {"agree": 2, "disagree": 0}, "on_each_pair's_order": {"agree": 1, "disagree": 0}}, "all methods": {"on_each_member's_sign": {"agree": 2, "disagree": 0}, "on_each_pair's_order": {"agree": 1, "disagree": 0}}, "HSE06-D3(BJ) against r²SCAN+rVV10": {"on_each_member's_sign": {"agree": 2, "disagree": 0}, "on_each_pair's_order": {"agree": 1, "disagree": 0}, "mean_difference": 0.075, "mean_absolute_difference_as_percent_of_the_mean_size": 15.8, "mean_absolute_difference_in_changes_between_members_as_percent_of_their_mean_size": 33.3}, "rev-vdW-DF2 against r²SCAN+rVV10": {"on_each_member's_sign": {"agree": 2, "disagree": 0}, "on_each_pair's_order": {"agree": 1, "disagree": 0}, "mean_difference": 0.085, "mean_absolute_difference_as_percent_of_the_mean_size": 17.9, "mean_absolute_difference_in_changes_between_members_as_percent_of_their_mean_size": 55.6}, "RPBE against r²SCAN+rVV10": {"on_each_member's_sign": {"agree": 2, "disagree": 0}, "on_each_pair's_order": {"agree": 1, "disagree": 0}, "mean_difference": 0.11, "mean_absolute_difference_as_percent_of_the_mean_size": 23.2, "mean_absolute_difference_in_changes_between_members_as_percent_of_their_mean_size": 66.7}}}, {"quantity": "the largest rise on the whole way from the reactants to the products, any desorption included, in eV", "methods_and_checks": ["Plane-wave PAW DFT on slabs in the DFT code, with no zero-point terms. A learned potential proposed the structures, r²SCAN+rVV10 converged them, and any other method is a single point on those. This sort of step missed our check against measurements. Against 3 measured activation energies of hydrides' and HCl's sticking on Si(001) and Ge(001), with zero-point terms added and the lowest of our mechanisms for each, r²SCAN+rVV10 was off by 0.33 eV on average (98% of their mean size), and too low in each. On the same structures the error was 0.26 eV (77%) in HSE06-D3(BJ), 0.21 eV (62%) in rev-vdW-DF2, 0.19 eV (57%) in RPBE. An apparent activation energy of sticking is only a rough measure of the saddle's energy from the gas. RPBE has no dispersion term, so can put a state that dispersion binds, as it does a large adsorbed molecule, far too high. The methods' agreement is therefore also counted without it."], "members": [{"member": "at neighbouring atoms of two dimers in one row (bare Ge and bare Ge)", "note": "Its own record lists a doubt.", "r²SCAN+rVV10": 0.43, "HSE06-D3(BJ)": 0.52, "rev-vdW-DF2": 0.49, "RPBE": 0.7}, {"member": "at the two atoms of one dimer (bare Ge and bare Ge)", "note": "Its own record lists a doubt.", "r²SCAN+rVV10": 0.52, "HSE06-D3(BJ)": 0.58, "rev-vdW-DF2": 0.63, "RPBE": 0.74}], "agreement": {"margin": 0.03, "all methods but RPBE": {"on_each_member's_sign": {"agree": 2, "disagree": 0}, "on_each_pair's_order": {"agree": 1, "disagree": 0}}, "all methods": {"on_each_member's_sign": {"agree": 2, "disagree": 0}, "on_each_pair's_order": {"agree": 1, "disagree": 0}}, "HSE06-D3(BJ) against r²SCAN+rVV10": {"on_each_member's_sign": {"agree": 2, "disagree": 0}, "on_each_pair's_order": {"agree": 1, "disagree": 0}, "mean_difference": 0.075, "mean_absolute_difference_as_percent_of_the_mean_size": 15.8, "mean_absolute_difference_in_changes_between_members_as_percent_of_their_mean_size": 33.3}, "rev-vdW-DF2 against r²SCAN+rVV10": {"on_each_member's_sign": {"agree": 2, "disagree": 0}, "on_each_pair's_order": {"agree": 1, "disagree": 0}, "mean_difference": 0.085, "mean_absolute_difference_as_percent_of_the_mean_size": 17.9, "mean_absolute_difference_in_changes_between_members_as_percent_of_their_mean_size": 55.6}, "RPBE against r²SCAN+rVV10": {"on_each_member's_sign": {"agree": 2, "disagree": 0}, "on_each_pair's_order": {"agree": 1, "disagree": 0}, "mean_difference": 0.245, "mean_absolute_difference_as_percent_of_the_mean_size": 51.6, "mean_absolute_difference_in_changes_between_members_as_percent_of_their_mean_size": 55.6}}}, {"quantity": "the saddle's energy from the gas, in eV", "methods_and_checks": ["Plane-wave PAW DFT on slabs in the DFT code, with no zero-point terms. A learned potential proposed the structures, r²SCAN+rVV10 converged them, and any other method is a single point on those. This sort of step missed our check against measurements. Against 3 measured activation energies of hydrides' and HCl's sticking on Si(001) and Ge(001), with zero-point terms added and the lowest of our mechanisms for each, r²SCAN+rVV10 was off by 0.33 eV on average (98% of their mean size), and too low in each. On the same structures the error was 0.26 eV (77%) in HSE06-D3(BJ), 0.21 eV (62%) in rev-vdW-DF2, 0.19 eV (57%) in RPBE. An apparent activation energy of sticking is only a rough measure of the saddle's energy from the gas. RPBE has no dispersion term, so can put a state that dispersion binds, as it does a large adsorbed molecule, far too high. The methods' agreement is therefore also counted without it."], "members": [{"member": "at neighbouring atoms of two dimers in one row (bare Ge and bare Ge)", "note": "Its own record lists a doubt.", "r²SCAN+rVV10": -0.01, "HSE06-D3(BJ)": -0.08, "rev-vdW-DF2": 0.05, "RPBE": 0.7}, {"member": "at the two atoms of one dimer (bare Ge and bare Ge)", "note": "Its own record lists a doubt.", "r²SCAN+rVV10": 0.06, "HSE06-D3(BJ)": 0.01, "rev-vdW-DF2": 0.2, "RPBE": 0.74}], "agreement": {"margin": 0.03, "all methods but RPBE": {"on_each_member's_sign": {"agree": 0, "disagree": 1, "too_close_to_tell": 1}, "on_each_pair's_order": {"agree": 1, "disagree": 0}}, "all methods": {"on_each_member's_sign": {"agree": 0, "disagree": 1, "too_close_to_tell": 1}, "on_each_pair's_order": {"agree": 1, "disagree": 0}}, "HSE06-D3(BJ) against r²SCAN+rVV10": {"on_each_member's_sign": {"agree": 0, "disagree": 0, "too_close_to_tell": 2}, "on_each_pair's_order": {"agree": 1, "disagree": 0}, "mean_difference": -0.06, "mean_absolute_difference_as_percent_of_the_mean_size": 171.4, "mean_absolute_difference_in_changes_between_members_as_percent_of_their_mean_size": 28.6}, "rev-vdW-DF2 against r²SCAN+rVV10": {"on_each_member's_sign": {"agree": 1, "disagree": 0, "too_close_to_tell": 1}, "on_each_pair's_order": {"agree": 1, "disagree": 0}, "mean_difference": 0.1, "mean_absolute_difference_as_percent_of_the_mean_size": 285.7, "mean_absolute_difference_in_changes_between_members_as_percent_of_their_mean_size": 114.3}, "RPBE against r²SCAN+rVV10": {"on_each_member's_sign": {"agree": 1, "disagree": 0, "too_close_to_tell": 1}, "on_each_pair's_order": {"agree": 1, "disagree": 0}, "mean_difference": 0.695, "mean_absolute_difference_as_percent_of_the_mean_size": 1985.7, "mean_absolute_difference_in_changes_between_members_as_percent_of_their_mean_size": 42.9}}}, {"quantity": "the adsorption energy, in eV", "methods_and_checks": ["Plane-wave PAW DFT on slabs in the DFT code, with no zero-point terms. A learned potential proposed the structures, r²SCAN+rVV10 converged them, and any other method is a single point on those. This sort of step missed our check against measurements. Against 3 measured activation energies of hydrides' and HCl's sticking on Si(001) and Ge(001), with zero-point terms added and the lowest of our mechanisms for each, r²SCAN+rVV10 was off by 0.33 eV on average (98% of their mean size), and too low in each. On the same structures the error was 0.26 eV (77%) in HSE06-D3(BJ), 0.21 eV (62%) in rev-vdW-DF2, 0.19 eV (57%) in RPBE. An apparent activation energy of sticking is only a rough measure of the saddle's energy from the gas. RPBE has no dispersion term, so can put a state that dispersion binds, as it does a large adsorbed molecule, far too high. The methods' agreement is therefore also counted without it."], "members": [{"member": "at neighbouring atoms of two dimers in one row (bare Ge and bare Ge)", "note": "Its own record lists a doubt.", "r²SCAN+rVV10": -0.45, "HSE06-D3(BJ)": -0.6, "rev-vdW-DF2": -0.44, "RPBE": 0.19}, {"member": "at the two atoms of one dimer (bare Ge and bare Ge)", "note": "Its own record lists a doubt.", "r²SCAN+rVV10": -0.46, "HSE06-D3(BJ)": -0.58, "rev-vdW-DF2": -0.43, "RPBE": 0.08}], "agreement": {"margin": 0.03, "all methods but RPBE": {"on_each_member's_sign": {"agree": 2, "disagree": 0}, "on_each_pair's_order": {"agree": 0, "disagree": 0, "too_close_to_tell": 1}}, "all methods": {"on_each_member's_sign": {"agree": 0, "disagree": 2}, "on_each_pair's_order": {"agree": 0, "disagree": 0, "too_close_to_tell": 1}}, "HSE06-D3(BJ) against r²SCAN+rVV10": {"on_each_member's_sign": {"agree": 2, "disagree": 0}, "on_each_pair's_order": {"agree": 0, "disagree": 0, "too_close_to_tell": 1}, "mean_difference": -0.135, "mean_absolute_difference_as_percent_of_the_mean_size": 29.7, "mean_absolute_difference_in_changes_between_members_as_percent_of_their_mean_size": null}, "rev-vdW-DF2 against r²SCAN+rVV10": {"on_each_member's_sign": {"agree": 2, "disagree": 0}, "on_each_pair's_order": {"agree": 0, "disagree": 0, "too_close_to_tell": 1}, "mean_difference": 0.02, "mean_absolute_difference_as_percent_of_the_mean_size": 4.4, "mean_absolute_difference_in_changes_between_members_as_percent_of_their_mean_size": null}, "RPBE against r²SCAN+rVV10": {"on_each_member's_sign": {"agree": 0, "disagree": 2}, "on_each_pair's_order": {"agree": 0, "disagree": 0, "too_close_to_tell": 1}, "mean_difference": 0.59, "mean_absolute_difference_as_percent_of_the_mean_size": 129.7, "mean_absolute_difference_in_changes_between_members_as_percent_of_their_mean_size": null}}}, {"quantity": "the reaction energy, in eV", "methods_and_checks": ["Plane-wave PAW DFT on slabs in the DFT code, with no zero-point terms. A learned potential proposed the structures, r²SCAN+rVV10 converged them, and any other method is a single point on those. This sort of step missed our check against measurements. Against 3 measured activation energies of hydrides' and HCl's sticking on Si(001) and Ge(001), with zero-point terms added and the lowest of our mechanisms for each, r²SCAN+rVV10 was off by 0.33 eV on average (98% of their mean size), and too low in each. On the same structures the error was 0.26 eV (77%) in HSE06-D3(BJ), 0.21 eV (62%) in rev-vdW-DF2, 0.19 eV (57%) in RPBE. An apparent activation energy of sticking is only a rough measure of the saddle's energy from the gas. RPBE has no dispersion term, so can put a state that dispersion binds, as it does a large adsorbed molecule, far too high. The methods' agreement is therefore also counted without it."], "members": [{"member": "at neighbouring atoms of two dimers in one row (bare Ge and bare Ge)", "note": "Its own record lists a doubt.", "r²SCAN+rVV10": -1.68, "HSE06-D3(BJ)": -1.77, "rev-vdW-DF2": -1.2, "RPBE": -0.56}, {"member": "at the two atoms of one dimer (bare Ge and bare Ge)", "note": "Its own record lists a doubt. In RPBE another of its products lies lower.", "r²SCAN+rVV10": -1.84, "HSE06-D3(BJ)": -1.99, "rev-vdW-DF2": -1.54, "RPBE": -0.84}], "agreement": {"margin": 0.03, "all methods but RPBE": {"on_each_member's_sign": {"agree": 2, "disagree": 0}, "on_each_pair's_order": {"agree": 1, "disagree": 0}}, "all methods": {"on_each_member's_sign": {"agree": 2, "disagree": 0}, "on_each_pair's_order": {"agree": 1, "disagree": 0}}, "HSE06-D3(BJ) against r²SCAN+rVV10": {"on_each_member's_sign": {"agree": 2, "disagree": 0}, "on_each_pair's_order": {"agree": 1, "disagree": 0}, "mean_difference": -0.12, "mean_absolute_difference_as_percent_of_the_mean_size": 6.8, "mean_absolute_difference_in_changes_between_members_as_percent_of_their_mean_size": 37.5}, "rev-vdW-DF2 against r²SCAN+rVV10": {"on_each_member's_sign": {"agree": 2, "disagree": 0}, "on_each_pair's_order": {"agree": 1, "disagree": 0}, "mean_difference": 0.39, "mean_absolute_difference_as_percent_of_the_mean_size": 22.2, "mean_absolute_difference_in_changes_between_members_as_percent_of_their_mean_size": 112.5}, "RPBE against r²SCAN+rVV10": {"on_each_member's_sign": {"agree": 2, "disagree": 0}, "on_each_pair's_order": {"agree": 1, "disagree": 0}, "mean_difference": 1.06, "mean_absolute_difference_as_percent_of_the_mean_size": 60.2, "mean_absolute_difference_in_changes_between_members_as_percent_of_their_mean_size": 75.0}}}]}